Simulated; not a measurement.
{"formula": "SrGaTeO6", "space_group": "P-31c", "property": "plasma frequency and Fermi velocity", "method": {"name": "r²SCAN", "program": "The DFT code and BoltzTraP2 26.3.1", "known_error": "In our tests on 28 metals, its plasma frequencies missed the measured ones by 13% in the median and were mostly too high, most of all in the magnets Fe and FeSn, at 1.7 and 2.6 times the measured."}, "notes": ["BoltzTraP2 interpolated the bands from 1896 irreducible k-points. The sums over the Fermi surface are at 300 K, without spin–orbit coupling. The plasma frequency is Drude's, unscreened. All electrons are taken to have one mean free path λ, which isn't calculated. Correlations that make electrons heavier are left out.", "These are the figures of the magnetic order that is given, and can change much with that order.", "The remaining notes are on the crystal's structure and ground state.", "Without a U, r²SCAN can turn an insulating oxide or halide with moments into a metal.", "r²SCAN can give a metal moments that are too large, or that the real one lacks, and can choose the wrong order."], "values": {"plasma_frequency_eV": 0.74, "rms_fermi_velocity_1e5_m_per_s": 0.55, "resistivity_times_mean_free_path_1e-16_ohm_m2": 54.7, "lowest_plasma_frequency_eV": 0.68, "highest_plasma_frequency_eV": 0.85, "resistivity_times_mean_free_path_along_best_axis_1e-16_ohm_m2": 40.8, "resistivity_times_mean_free_path_along_worst_axis_1e-16_ohm_m2": 65.9, "spin_polarisation_of_current_percent": -100}, "structure": {"cell": {"a": 5.184, "c": 10.719}, "sites": [["Sr", "2b", 0, 0, 0], ["Ga", "2c", "1/3", "2/3", 0.25], ["Te", "2d", "2/3", "1/3", 0.25], ["O", "12i", 0.0084, 0.3827, 0.649]], "relaxed_in": "r²SCAN", "starting_structure": "a calculated one from the Alexandria database"}, "ground_state": {"method": "r²SCAN", "program": "dft", "energy_above_hull_meV_per_atom": 122, "magnetic_order": "ferromagnetic", "kind_of_order_is_decided_in_this_method": false}, "notes_on_the_results": {"notes": ["The plasma frequency is 0.68 eV in the ab plane and 0.85 along c, with a root mean square of 0.74.", "The resistivity times λ is 65.9 × 10⁻¹⁶ Ω m² in the ab plane and 40.8 along c, with a harmonic mean of 54.7.", "The mean plasma frequency is 0.00 eV for the majority spin and 0.74 eV for the minority spin, which add in squares. In these sums the two spins have 0.00 and 0.94 states per eV and atom. With one relaxation time, the current's spin polarisation is 100%, in favour of the minority spin."]}, "run_times": {"this_property": ["r²SCAN single point with band energies, 13 runs (18 atoms, 500 k-points, spin-polarised): from 20 s (bands at 50 k-points) to 43 s (bands at 474 k-points) on 16 vCPUs (AMD EPYC), summing to 7.9 min.", "BoltzTraP2, band interpolation and Boltzmann transport, 5 runs (18 atoms, 12 bands): from 5 s (50 irreducible k-points) to 34 s (1,896 irreducible k-points) on 4 vCPUs (AMD EPYC), summing to 60 s.", "Together these used 2.2 vCPU-hours."]}}